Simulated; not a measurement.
{"formula": "Rb2PbHg2Te4", "space_group": "C2/m", "property": "Bader charges", "method": {"name": "r²SCAN+rVV10, with Bader's analysis of the density", "program": "our DFT code", "known_error": "In our tests on over 100 crystals, our DFT code's and VASP's mean charges of an element differed by 0.01 e in the median, and by about 0.3 e at most, in perchlorates, where our DFT code's match a calculation with all the electrons."}, "notes": ["Sites are numbered by element in the order of the structure's list, and are given only where an element's atoms differ by 0.05 e or more.", "A Bader charge is not an oxidation state: in a salt it's usually smaller, and in an alloy it also counts how the atoms share the space.", "Our own script averages the atoms' charges, and gives any maximum of the density on a bond between two like atoms of a non-metal or metalloid to those atoms.", "The values leave out spin–orbit coupling.", "The remaining notes are on the crystal's structure and ground state.", "Without spin–orbit coupling, a narrow gap in r²SCAN+rVV10 of a compound of Sb, Te, Hg or Tl can be too wide as well as too narrow."], "values": {"mean_charges_e": {"Rb": 0.79, "Pb": 0.81, "Hg": 0.13, "Te": -0.66}, "charges_of_unlike_sites_e": {"Te1": -0.58, "Te2": -0.74}, "mean_basin_volumes_Å3": {"Rb": 30.1, "Pb": 26.6, "Hg": 27.3, "Te": 45.8}}, "structure": {"cell": {"a": 17.233, "b": 4.656, "c": 8.606, "beta": 109.53}, "sites": [["Rb", "4i", 0.1292, 0, 0.5657], ["Pb", "2a", 0, 0, 0], ["Hg", "4i", 0.3345, 0, 0.0156], ["Te", "4i", 0.2038, 0, 0.1928], ["Te", "4i", 0.4877, 0, 0.2563]], "relaxed_in": "r²SCAN+rVV10", "starting_structure": "a calculated one from the Alexandria database"}, "ground_state": {"method": "r²SCAN+rVV10", "program": "our DFT code", "energy_above_hull_meV_per_atom": 6, "magnetic_order": "none"}, "run_times": {"this_property": ["Our DFT code, r²SCAN+rVV10 single point with Bader charges (9 atoms, 135 k-points): 12 s on 16 vCPUs (Intel Xeon)."]}}